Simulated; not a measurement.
{"formula": "Rb2TeO4", "space_group": "C2/m", "property": "spin–orbit splittings at the band edges", "method": {"name": "r²SCAN with spin–orbit coupling", "program": "dft", "known_error": "In our tests on 11 semiconductors with no atom heavier than tellurium, r²SCAN's split-off energies were typically 5% under the measured ones (in Carrier and Wei, arXiv:cond-mat/0403409), while its gaps are usually too narrow, and its spin splittings have had only one test against measurement (Sakano et al., arXiv:1205.3005)."}, "notes": ["The bands, and so the gap, were made self-consistent with spin–orbit coupling, with no atom moved.", "The crystal has an inversion, which with time reversal keeps every level twofold, so no band's spins are split.", "Coordinates of k are in the reciprocal axes of the conventional cell.", "The remaining notes are on the crystal's structure and ground state.", "The gap in r²SCAN is typically 20 to 30% too narrow, by our tests."], "structure": {"cell": {"a": 12.979, "b": 6.329, "c": 7.934, "beta": 116.13}, "sites": [["Rb", "4i", 0.0104, 0, 0.2359], ["Rb", "4i", 0.3451, 0, 0.254], ["Te", "4i", 0.3253, 0, 0.7768], ["O", "4i", 0.1709, 0, 0.6247], ["O", "4i", 0.4097, 0, 0.6441], ["O", "8j", 0.1419, 0.2635, 0.0776]], "relaxed_in": "r²SCAN", "starting_structure": "a calculated one from the Open Quantum Materials Database"}, "values": {"r²SCAN_gap_without_the_coupling_eV": 3.39, "r²SCAN_gap_with_the_coupling_eV": 3.4, "valence_top_at": "zone-boundary point k = (1, 0, −0.5)", "conduction_bottom_at": "Γ", "valence_spin_splitting_meV": 0, "valence_spin_splitting_coefficient_α_eV_Å": 0, "conduction_spin_splitting_meV": 0, "conduction_spin_splitting_coefficient_α_eV_Å": 0}, "ground_state": {"method": "r²SCAN", "program": "dft", "energy_above_hull_meV_per_atom": 0, "magnetic_order": "none"}, "notes_on_the_results": {"notes": ["Without the coupling, neither edge is a threefold level that lies clear of the other bands, so no split-off energy is given."]}, "run_times": {"this_property": ["r²SCAN+SOC single point with band energies (14 atoms, 36 k-points, with a search for the band edges over many further k-points): 19 s on 16 vCPUs (Intel Xeon)."]}}